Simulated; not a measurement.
{"material": "amorphous Si₃₃Ge₁₇S₅₀", "nominal_atomic_percent": {"Ge": 17.0, "S": 50.0, "Si": 33.0}, "how_its_cells_were_made": "A learned potential (a NEP) cooled 6 melts of about 100 atoms (starting temperature 1200 K) at 0.7 K/ps, under 0.3 GPa, and another, PET-MAD, annealed them. VASP, in r²SCAN+rVV10 without spin, then relaxed each glass's atoms and volume at 0 K. The melts were cooled under a load, which was chosen to bring six trial glasses near their measured densities. So fast a quench leaves more disorder than a real glass has, and the composition may really crystallise or unmix.", "cell": "Number 6 of 6. One cell's values scatter about the glass's.", "atoms_in_the_cell": {"Ge": 17, "S": 50, "Si": 33}, "structure": {"method": "A learned potential's quench, last relaxed in r²SCAN+rVV10 by our DFT code.", "cubic_cell_side_angstrom": 13.883, "positions_angstrom": {"Ge": [[1.85, 6.86, 2.23], [2.53, 3.49, 13.13], [9.59, 1.46, 7.61], [3.2, 5.06, 1.17], [0.32, 4.66, 13.35], [10.91, 12.07, 5.36], [9.63, 13.16, 8.83], [10.81, 8.23, 6.82], [12.86, 3.65, 6.66], [12.91, 13.7, 7.91], [2.74, 7.64, 4.53], [1.59, 2.56, 4.26], [0.1, 5.82, 3.73], [10.19, 2.32, 2.51], [0.09, 6.82, 0.59], [11.81, 0.47, 2.2], [12.53, 13.71, 4.49]], "S": [[11.04, 9.06, 1.15], [5.86, 10.35, 3.57], [2.65, 13.04, 8.15], [11.84, 6.65, 3.58], [6.49, 5.6, 13.41], [3.94, 5.14, 4.73], [5.2, 8.03, 1.26], [8.02, 8.85, 13.11], [0.7, 2.16, 10.61], [10.37, 10.04, 10.43], [11.32, 3.87, 11.1], [4.73, 13.23, 5.34], [4.59, 10.36, 6.88], [8.48, 8.92, 7.69], [5.84, 13.45, 11.62], [8.25, 3.02, 8.58], [13.63, 9.17, 9.37], [2.12, 0.49, 3.47], [6.91, 0.32, 0.7], [3.22, 4.55, 11.11], [2.65, 3.63, 7.95], [8.66, 1.64, 11.62], [7.85, 11.67, 5.75], [7.04, 6.04, 7.32], [5.28, 8.35, 11.47], [8.93, 8.67, 4.01], [1.1, 8.15, 12.53], [13.47, 1.3, 0.94], [3.24, 0.1, 0.09], [8.25, 6.71, 10.54], [1.43, 10.9, 1.07], [7.67, 11.99, 9.1], [11.77, 7.1, 11.67], [12.11, 10.34, 4.27], [4.93, 11.24, 0.31], [10.6, 6.26, 8.14], [12.05, 0.42, 11.55], [0.92, 6.72, 5.61], [9.43, 4.33, 5.48], [6.28, 3.02, 5.88], [8.56, 1.3, 3.73], [12.73, 10.46, 12.46], [5.0, 2.5, 2.93], [9.24, 12.48, 12.53], [2.24, 11.39, 11.83], [0.17, 5.48, 9.55], [6.97, 5.41, 2.99], [1.7, 11.32, 5.18], [9.24, 11.54, 2.53], [10.15, 5.83, 0.64]], "Si": [[13.46, 3.51, 3.38], [12.04, 2.22, 4.72], [5.23, 13.28, 13.64], [12.93, 5.25, 11.38], [11.44, 11.93, 7.78], [10.47, 9.83, 3.04], [10.57, 3.71, 0.62], [12.88, 3.38, 1.03], [5.77, 11.4, 5.43], [0.97, 13.32, 4.88], [1.17, 0.3, 7.08], [12.43, 2.18, 10.34], [7.67, 0.05, 12.6], [9.72, 2.21, 5.27], [7.81, 4.13, 6.84], [13.17, 8.65, 11.37], [0.88, 10.29, 13.0], [6.2, 7.72, 13.31], [1.67, 3.95, 9.83], [8.65, 6.87, 8.48], [11.89, 1.94, 8.1], [7.37, 8.6, 11.08], [5.75, 4.09, 4.12], [10.0, 0.02, 11.11], [7.94, 10.55, 3.92], [2.95, 11.88, 13.79], [3.33, 12.02, 6.42], [1.2, 2.62, 6.7], [8.43, 10.07, 9.56], [3.27, 3.77, 3.14], [5.48, 5.87, 1.41], [11.63, 9.73, 8.66], [11.7, 7.06, 1.52]]}}, "density": {"method": "The volume that VASP's r²SCAN+rVV10 gave after the learned potential's quench.", "known_error": "It was about 4% under the measured density in 32 chalcogenide glasses and films.", "g_per_cm3": 2.34}, "thermal_conductivity": {"method": "Calculated by the harmonic theory of Allen and Feldman, in r²SCAN+rVV10 without spin, by our plane-wave PAW DFT code. That relaxed the cell's atoms again at its volume, to 0.003 eV/Å, and found its force constants by perturbation theory, at 300 eV and Γ. They were interpolated to 4×4×4 wavevectors, with the long-ranged forces of the Born charges. A mode's diffusivity sums its couplings to the others by the heat flux, and we gave that sum's delta function a Gaussian's standard deviation of 0.74 meV, which is four spacings of the lower half of the modes. The modes have Bose–Einstein statistics, and the structure is frozen at every temperature. Anharmonicity, the long free paths of sound waves, any electrons' heat and a film's interfaces are left out.", "known_error": "It usually reads low, and it failed its check on changes. For about 35 chalcogenide glasses and films at room temperature, it gave a median of about 0.75 of the measured value, and 0.6 to 1.15 for eight in ten. Most bulk selenides read about 0.7, as did Ge₂Sb₂Te₅, the best-measured film, while one laboratory's films and two Te-rich glasses mostly read high. It followed the changes among bulk Ge–Ga–Se glasses, but among like tellurides it did worse than assuming none. Other temperatures are unchecked, and many such glasses soften or crystallise below 600 K.", "at_300_k_w_per_m_k": 0.243, "along_x_y_and_z_at_300_k_w_per_m_k": [0.278, 0.227, 0.223], "by_temperature_w_per_m_k": {"100 K": 0.18, "150 K": 0.209, "200 K": 0.226, "250 K": 0.236, "300 K": 0.243, "400 K": 0.25, "500 K": 0.254, "600 K": 0.257}}, "dielectric_response": {"method": "Perturbation theory in r²SCAN+rVV10 by our DFT code, on one shifted k-point, with the ions' part from the harmonic modes at Γ. One soft mode can dominate that part in a cell.", "known_error": "These weren't checked against measurements, and defect levels in a quenched cell's gap can inflate them. In 99 chalcogenide cells the electronic constant was a median 6% above that of a method in VASP, and the static one 9%.", "electronic_dielectric_constant": 5.5, "static_dielectric_constant": 7.54, "mean_born_charges_e": {"Ge": 0.64, "S": -1.4, "Si": 1.8}}, "run_times": ["r²SCAN+rVV10 relaxation, perturbation theory with a field and Allen–Feldman sums in our DFT code (100 atoms): 447 s on 16 vCPUs (AMD EPYC)."]}